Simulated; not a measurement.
{"formula": "Cs2HgSn3Se8", "space_group": "P2_12_12_1", "property": "the band gap in LAK, TASK, mTASK or HLE17, semilocal stand-ins for a hybrid", "method": {"name": "a meta-GGA made for gaps, starting from the crystal as relaxed in r²SCAN+rVV10", "program": "VASP 6.6.1", "settings": {"functional": "TASK"}, "run_in": "TASK", "in_general": "Each meta-GGA is self-consistent on the ground state's structure and magnetic order, without spin–orbit coupling. Against measured gaps, our mean signed errors for s–p semiconductors and for insulators over 4.5 eV were: TASK +0.1 and −0.5 eV, mTASK +0.4 and +0.5, LAK −0.2 and −2.4, HLE17 −0.3 and −1.7, and r²SCAN −0.6 and −2.5. All were low for oxides with empty d shells, and TASK averaged −0.7 in oxides and fluorides. VASP gives the levels, and our own scripts find the band edges. Any check in GPAW calls Libxc through a wrapper of our own for LAK and HLE17, and makes some of its PAW files afresh."}, "values": {"band_gap_in_TASK_in_eV": 1.99, "excess_of_the_least_direct_gap_over_the_band_gap_in_TASK_in_eV": 0.01}, "structure": {"cell": {"a": 7.962, "b": 12.639, "c": 18.569}, "sites": [["Cs", "4a", 0.2394, 0.1851, 0.1577], ["Cs", "4a", 0.2493, 0.119, 0.5487], ["Hg", "4a", 0.016, 0.9972, 0.3464], ["Sn", "4a", 0.0091, 0.4787, 0.6537], ["Sn", "4a", 0.2329, 0.4245, 0.9843], ["Sn", "4a", 0.2396, 0.4425, 0.3237], ["Se", "4a", 0.0068, 0.117, 0.9494], ["Se", "4a", 0.0144, 0.1077, 0.7379], ["Se", "4a", 0.0263, 0.8744, 0.2286], ["Se", "4a", 0.0357, 0.8666, 0.4594], ["Se", "4a", 0.2359, 0.6347, 0.1593], ["Se", "4a", 0.2347, 0.6236, 0.955], ["Se", "4a", 0.2393, 0.8584, 0.8509], ["Se", "4a", 0.2428, 0.6419, 0.354]], "relaxed_in": "r²SCAN+rVV10", "starting_structure": "a measured one from the Crystallography Open Database"}, "notes_on_the_results": {"notes": ["Band gap in TASK, by VASP, on the structure that r²SCAN+rVV10 gave: 1.99 eV, indirect, from a point near k = (0, 0.22, 0) to Γ. At their nearest, the two edges' k-points lie 0.11 Å⁻¹ apart. The least direct gap is 2.00 eV, at Γ. Here k is in the reciprocal axes of the conventional cell.", "Band gap in r²SCAN+rVV10 itself, by our DFT code in the ground state: 1.40 eV, direct, at Γ."]}, "run_times": {"this_calculation": ["VASP, TASK ground state and band-edge search (56 atoms, 6 k-points): 47 min on 60 vCPUs (Intel Xeon)."]}}